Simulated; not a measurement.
{"material": "amorphous Ge₄₄Si₁₃S₃₀Te₁₃", "nominal_atomic_percent": {"Ge": 44.0, "S": 30.0, "Si": 13.0, "Te": 13.0}, "how_its_cells_were_made": "A learned potential (a NEP) cooled 6 melts of about 100 atoms (starting temperature 1200 K) at 0.7 K/ps, under 0.3 GPa, and another, PET-MAD, annealed them. VASP, in r²SCAN+rVV10 without spin, then relaxed each glass's atoms and volume at 0 K. The melts were cooled under a load, which was chosen to bring six trial glasses near their measured densities. So fast a quench leaves more disorder than a real glass has, and the composition may really crystallise or unmix.", "cell": "Number 4 of 6. One cell's values scatter about the glass's.", "atoms_in_the_cell": {"Ge": 44, "S": 30, "Si": 13, "Te": 13}, "structure": {"method": "A learned potential's quench, last relaxed in r²SCAN+rVV10 by our DFT code.", "cubic_cell_side_angstrom": 13.803, "positions_angstrom": {"Ge": [[7.95, 11.65, 8.57], [12.14, 8.49, 12.72], [9.48, 11.55, 2.32], [10.15, 11.72, 12.13], [0.1, 9.96, 2.39], [7.91, 4.58, 5.24], [3.48, 5.8, 8.4], [8.86, 4.24, 7.49], [5.9, 11.07, 2.0], [8.31, 10.95, 4.54], [8.36, 0.97, 9.73], [1.43, 6.41, 0.87], [9.96, 9.47, 13.22], [8.19, 12.55, 10.85], [10.63, 3.45, 1.16], [7.3, 9.29, 8.11], [4.18, 6.8, 4.14], [8.49, 8.17, 11.8], [3.78, 5.23, 6.0], [6.6, 8.78, 1.35], [6.42, 13.58, 12.37], [12.18, 6.9, 2.92], [8.71, 7.7, 9.33], [13.36, 7.97, 0.96], [7.51, 5.52, 9.3], [5.26, 6.55, 9.87], [5.19, 1.9, 4.01], [7.92, 6.88, 4.46], [5.22, 8.99, 9.47], [6.18, 8.42, 12.7], [2.24, 6.23, 12.28], [7.27, 8.92, 5.65], [0.92, 3.92, 1.29], [9.74, 7.15, 2.81], [7.0, 4.73, 1.49], [11.73, 1.67, 4.82], [1.99, 7.27, 3.15], [4.77, 6.44, 12.31], [6.2, 6.73, 2.71], [9.03, 9.19, 1.65], [7.92, 4.53, 11.54], [9.45, 11.95, 6.51], [9.26, 5.5, 1.03], [7.44, 3.01, 3.31]], "S": [[0.45, 12.05, 5.53], [4.04, 3.58, 2.6], [0.05, 2.87, 8.55], [12.96, 13.35, 9.3], [0.62, 11.38, 12.01], [4.54, 2.97, 12.84], [13.72, 3.36, 13.0], [11.26, 10.96, 10.34], [1.49, 0.82, 11.17], [2.29, 0.71, 7.72], [2.07, 8.52, 11.78], [10.93, 13.18, 4.99], [13.7, 1.22, 3.61], [1.43, 6.58, 8.84], [2.37, 0.94, 0.65], [2.08, 9.53, 3.28], [5.43, 0.71, 1.67], [13.73, 9.39, 9.17], [11.01, 2.74, 11.12], [3.23, 9.71, 8.66], [3.39, 3.64, 9.07], [7.62, 12.1, 0.95], [0.25, 12.15, 1.84], [2.07, 3.71, 5.74], [2.91, 13.32, 3.82], [11.33, 10.78, 7.06], [5.44, 10.14, 11.42], [3.95, 11.51, 0.89], [12.02, 10.02, 3.76], [8.2, 1.3, 13.13]], "Si": [[6.03, 4.56, 13.08], [3.56, 13.38, 1.76], [1.8, 8.51, 9.69], [0.74, 0.96, 9.17], [8.9, 2.42, 11.47], [11.83, 2.5, 13.07], [12.24, 11.48, 5.28], [4.06, 2.24, 0.98], [0.77, 13.1, 3.67], [13.68, 13.24, 11.32], [13.04, 10.01, 11.07], [9.43, 6.11, 12.54], [2.01, 2.84, 7.67]], "Te": [[5.74, 3.6, 6.39], [6.07, 12.27, 4.41], [11.75, 6.21, 11.55], [12.48, 4.28, 2.81], [9.11, 1.6, 7.35], [9.6, 1.57, 2.67], [10.66, 7.6, 7.57], [11.3, 4.96, 7.83], [5.72, 1.04, 9.85], [0.04, 6.84, 4.93], [5.67, 12.78, 7.95], [4.68, 9.01, 5.36], [12.0, 13.66, 13.25]]}}, "density": {"method": "The volume that VASP's r²SCAN+rVV10 gave after the learned potential's quench.", "known_error": "It was about 4% under the measured density in 32 chalcogenide glasses and films.", "g_per_cm3": 3.9}, "thermal_conductivity": {"method": "Calculated by the harmonic theory of Allen and Feldman, in r²SCAN+rVV10 without spin, by our plane-wave PAW DFT code. That relaxed the cell's atoms again at its volume, to 0.003 eV/Å, and found its force constants by perturbation theory, at 300 eV and Γ. They were interpolated to 4×4×4 wavevectors, with the long-ranged forces of the Born charges. A mode's diffusivity sums its couplings to the others by the heat flux, and we gave that sum's delta function a Gaussian's standard deviation of 0.6 meV, which is four spacings of the lower half of the modes. The modes have Bose–Einstein statistics, and the structure is frozen at every temperature. Anharmonicity, the long free paths of sound waves, any electrons' heat and a film's interfaces are left out.", "known_error": "It usually reads low, and it failed its check on changes. For about 35 chalcogenide glasses and films at room temperature, it gave a median of about 0.75 of the measured value, and 0.6 to 1.15 for eight in ten. Most bulk selenides read about 0.7, as did Ge₂Sb₂Te₅, the best-measured film, while one laboratory's films and two Te-rich glasses mostly read high. It followed the changes among bulk Ge–Ga–Se glasses, but among like tellurides it did worse than assuming none. Other temperatures are unchecked, and many such glasses soften or crystallise below 600 K.", "at_300_k_w_per_m_k": 0.216, "along_x_y_and_z_at_300_k_w_per_m_k": [0.211, 0.236, 0.201], "by_temperature_w_per_m_k": {"100 K": 0.179, "150 K": 0.199, "200 K": 0.208, "250 K": 0.213, "300 K": 0.216, "400 K": 0.219, "500 K": 0.22, "600 K": 0.221}}, "dielectric_response": {"method": "Perturbation theory in r²SCAN+rVV10 by our DFT code, on one shifted k-point, with the ions' part from the harmonic modes at Γ. One soft mode can dominate that part in a cell.", "known_error": "These weren't checked against measurements, and defect levels in a quenched cell's gap can inflate them. In 99 chalcogenide cells the electronic constant was a median 6% above that of a method in VASP, and the static one 9%. In this cell, the program warned that the k-points may be too few for this response.", "electronic_dielectric_constant": 10.7, "static_dielectric_constant": 14.0, "mean_born_charges_e": {"Ge": 0.8, "S": -1.82, "Si": 2.46, "Te": -0.99}}, "run_times": ["r²SCAN+rVV10 relaxation, perturbation theory with a field and Allen–Feldman sums in our DFT code (100 atoms): 644 s on 16 vCPUs (AMD EPYC)."]}